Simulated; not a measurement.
{"formula": "Au6In5", "space_group": "Cmmm", "property": "electric field gradients and quadrupole couplings", "method": {"name": "r²SCAN", "program": "dft", "known_error": "These runs use's own PAW data, which differ from the ground state's."}, "notes": ["The gradients are for atoms at rest. Vzz is the tensor's principal value of largest size. A coupling is the size of eQVzz/h, for the isotope's tabulated quadrupole moment Q (Stone, IAEA, INDC(NDS)-0833, 2021). A site's number counts its element's sites in the structure's order.", "Spin–orbit coupling is left out, which can move the gradients at and beside Au and In. In our tests it moved some heavy elements' by next to nothing, and Bi's in Bi₂Se₃ by over half."], "caution": "Some of these results are doubtful; see the notes after them.", "structure": {"cell": {"a": 4.246, "b": 29.947, "c": 3.678}, "sites": [["Au", "4i", 0, 0.0445, 0], ["Au", "4i", 0, 0.3938, 0], ["Au", "4j", 0, 0.2165, 0.5], ["In", "2c", 0.5, 0, 0.5], ["In", "4i", 0, 0.3012, 0], ["In", "4j", 0, 0.1222, 0.5]], "relaxed_in": "r²SCAN", "starting_structure": "a calculated one from the Alexandria database"}, "values": {"sites": {"Au1": {"Vzz_1e21_V_per_m2": -22.3, "asymmetry": 0.85, "Vzz_axis": "along b (towards a neighbouring Au)", "isotope": "197Au", "quadrupole_coupling_size_MHz": 294, "highest_NQR_line_MHz": 164}, "Au2": {"Vzz_1e21_V_per_m2": 14.4, "asymmetry": 0.55, "Vzz_axis": "along c", "isotope": "197Au", "quadrupole_coupling_size_MHz": 191, "highest_NQR_line_MHz": 100}, "Au3": {"Vzz_1e21_V_per_m2": 13.0, "asymmetry": 0.15, "Vzz_axis": "along c", "isotope": "197Au", "quadrupole_coupling_size_MHz": 172, "highest_NQR_line_MHz": 86.5}, "In1": {"Vzz_1e21_V_per_m2": 6.59, "asymmetry": 0.92, "isotope": "115In", "quadrupole_coupling_size_MHz": 123, "highest_NQR_line_MHz": 19.0}, "In2": {"Vzz_1e21_V_per_m2": -3.19, "asymmetry": 0.84, "isotope": "115In", "quadrupole_coupling_size_MHz": 59.6, "highest_NQR_line_MHz": 9.34}, "In3": {"Vzz_1e21_V_per_m2": 2.3, "asymmetry": 0.36, "isotope": "115In", "quadrupole_coupling_size_MHz": 42.9, "highest_NQR_line_MHz": 7.07}}}, "ground_state": {"method": "r²SCAN", "program": "dft", "energy_above_hull_meV_per_atom": 45, "magnetic_order": "none"}, "notes_on_the_results": {"notes": ["At Au2, a coarser mesh of k-points changes the gradient by 7%.", "At Au3, a coarser mesh of k-points changes the gradient by 5%.", "By Löwdin's projections in the DFT code, Au1's d orbitals hold 9.69 electrons, and dxy + dx²−y² − (dxz + dyz)/2 − dz² is +0.04, with z along the axis of Vzz; Au2's d orbitals hold 9.66 electrons, and dxy + dx²−y² − (dxz + dyz)/2 − dz² is −0.01, with z along the axis of Vzz; Au3's d orbitals hold 9.65 electrons, and dxy + dx²−y² − (dxz + dyz)/2 − dz² is −0.02, with z along the axis of Vzz. These counts move charge from anions to cations, so they compare only between sites with like neighbours, and to about 0.03 electron. A positive imbalance makes Vzz more positive, but uneven p orbitals, which aren't counted, often outweigh it.", "The gradient at Au1, Au2 and Au3 is less sure than the known error says. Those of linear gold(I) were 11 to 38% too small, and those of square-planar gold(III) up to 1.9 mm/s off, most of all where the measured one is near zero.", "At In1, In2 and In3, a coarser mesh of k-points may change the gradient by up to a quarter, or by 0.04 × 10²¹ V/m² where it is small.", "Where the asymmetry is near 1, Vzz's sign and axis say little."]}, "run_times": {"this_property": ["r²SCAN single point with electric field gradients (11 atoms, 810 k-points): 39 s on 4 vCPUs (Intel Xeon).", "r²SCAN single point with electric field gradients on a coarser k-mesh as a check (11 atoms, 384 k-points): 44 s on 4 vCPUs (Intel Xeon).", "r²SCAN single point (11 atoms, 384 k-points): 49 s on 4 vCPUs (AMD EPYC).", "Together these used 8.8 vCPU-minutes."]}}